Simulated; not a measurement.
{"formula": "RbBa2NpO5", "space_group": "Immm", "property": "magnetic ordering temperature, exchange couplings and magnons", "method": {"name": "r²SCAN+U (U = 1 eV on Np) fit to collinear orders' energies, with a classical Monte Carlo", "program": "The DFT code and UppASD 6.0.2", "known_error": "Our tests had too few crystals with such spins to give its error."}, "notes": ["The couplings are from the energies of collinear orders, with the relaxed crystal held. 16 runs were made, in cells of up to 36 atoms. The k-meshes have 15 to 30 points.", "The Curie–Weiss temperature is much rougher than an ordering temperature, and can have the wrong sign where couplings compete.", "With the same couplings, quantum spins S would have mean-field and Curie–Weiss temperatures (S + 1)/S times as large as these classical ones.", "With a U the couplings and magnons may still be too strong. Classical spins order too low, which can hide that in the temperature.", "The remaining notes are on the crystal's structure and ground state.", "The ground state's moments on neptunium are the spins alone, without the orbital moments that spin–orbit coupling brings. The real moments on neptunium, and their order, may be quite different, or they may vanish.", "With spin–orbit coupling a gap in r²SCAN+U is usually too narrow, so it needn't be nearer the real one than the gap without.", "r²SCAN+U can choose the wrong magnetic order, or give one to a crystal that really has none."], "caution": "Some of these results are doubtful; see the notes after them.", "values": {"neel_temperature_K": null}, "structure": {"cell": {"a": 4.428, "b": 6.562, "c": 12.28}, "sites": [["Rb", "2a", 0, 0, 0], ["Ba", "4j", 0.5, 0, 0.2764], ["Np", "2c", 0.5, 0.5, 0], ["O", "2d", 0.5, 0, 0.5], ["O", "8l", 0, 0.2149, 0.3701]], "relaxed_in": "r²SCAN+U (U = 1 eV on Np)", "starting_structure": "a calculated one from the Alexandria database"}, "ground_state": {"method": "r²SCAN+U", "program": "dft", "energy_above_hull_meV_per_atom": 14, "magnetic_order": "antiferromagnetic"}, "notes_on_the_results": {"notes": ["Because of the f moments of Np, none of the figures below is given as a value.", "They are fitted to E = −Σ J e·e over pairs of unit vectors, so a positive J favours parallel spins. There are 5 couplings, out to 8.9 Å, which take in those of longer bonds. The fit misses the energies by 0.00 meV per spin, where those energies span 3.8 meV per spin. The spins are Np 2.0 μB, by the orders' net moments. Spin–orbit coupling is left out, and the functional describes the f moments of Np badly, so what follows may be far from the truth.", "The chief couplings in meV, each with the first atom's number of such neighbours and how their spins lie: Np–Np −1.87 (2 at 4.43 Å, opposed), −0.01 (2 at 6.56 Å, parallel), −0.02 (8 at 7.31 Å, half opposed), −0.01 (4 at 7.92 Å, opposed), −0.02 (2 at 8.86 Å, parallel).", "All of one atom's couplings add up to: Np +3.70 meV. In such a sum each counts as positive where it favours this order. In the model, parallel spins lie 3.8 meV per spin above this order, with the structure held.", "In the model this order is stable against every small turn, so no spiral, canting or other order lies lower.", "In a classical Monte Carlo (UppASD) it orders at 0.83 K, against 14 K in mean field. Its couplings of over a twentieth of the strongest join the spins only into chains. The Monte Carlo's figure then rests on what little holds the order together, and on the shape of the sample that was simulated, so it isn't given as a value. Whether and where the real crystal orders would also depend on quantum fluctuations and on the anisotropy, which is left out. The Curie–Weiss temperature is −15 K for these classical spins.", "Magnons, by UppASD's linear spin-wave theory without anisotropy: their band is 3.8 meV wide, and long waves travel at 2.5 km/s in the fastest direction. The long waves' speed in the slowest direction couldn't be settled."]}, "run_times": {"this_property": ["r²SCAN+U single point, 8 runs (18 atoms, 30 k-points, spin-polarised): 41 to 59 s each on 4 vCPUs (Intel Xeon), summing to 6.7 min.", "r²SCAN+U single point, 8 runs (36 atoms, spin-polarised): from 27 s (16 k-points) to 1.7 min (18 k-points) on 16 vCPUs, summing to 6.9 min.", "UppASD, classical Heisenberg Monte Carlo temperature scan with the model's ground state and spin waves (2 spins and 18 couplings per cell, supercells of some thousands of spins): 17 s on 16 vCPUs (Intel Xeon).", "Together these used 2.4 vCPU-hours."]}}